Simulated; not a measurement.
{"formula": "LaPTe", "space_group": "P2_1/m", "property": "plasma frequency and Fermi velocity", "method": {"name": "r²SCAN+rVV10", "program": "The DFT code and BoltzTraP2 26.3.1", "known_error": "In our tests on 28 metals, its plasma frequencies missed the measured ones by 13% in the median and were mostly too high, most of all in the magnets Fe and FeSn, at 1.7 and 2.6 times the measured."}, "notes": ["BoltzTraP2 interpolated the bands from 7174 irreducible k-points. The sums over the Fermi surface are at 300 K, without spin–orbit coupling. The plasma frequency is Drude's, unscreened. All electrons are taken to have one mean free path λ, which isn't calculated. Correlations that make electrons heavier are left out."], "caution": "The crystal's structure or ground state is in some doubt; see the notes after the results.", "structure": {"cell": {"a": 4.405, "b": 4.069, "c": 9.192, "beta": 94.19}, "sites": [["La", "2e", 0.2157, 0.25, 0.2479], ["P", "2e", 0.645, 0.25, 0.014], ["Te", "2e", 0.2623, 0.25, 0.627]], "relaxed_in": "r²SCAN+rVV10", "starting_structure": "a calculated one from the Alexandria database"}, "values": {"plasma_frequency_eV": 1.74, "rms_fermi_velocity_1e5_m_per_s": 3.52, "resistivity_times_mean_free_path_1e-16_ohm_m2": 67.6, "lowest_plasma_frequency_eV": 1.14, "highest_plasma_frequency_eV": 2.24, "resistivity_times_mean_free_path_along_best_axis_1e-16_ohm_m2": 49.4, "resistivity_times_mean_free_path_along_worst_axis_1e-16_ohm_m2": 101}, "ground_state": {"method": "r²SCAN+rVV10", "program": "dft", "energy_above_hull_meV_per_atom": 83, "magnetic_order": "none"}, "notes_on_the_results": {"notes": ["The plasma frequency is 2.24 eV along b, 1.68 at 12° from [101] and 1.14 at 27° from [10−1], with a root mean square of 1.74. On their own k-mesh, these sums have 0.26 states per eV and atom at the Fermi level.", "The resistivity times λ is 49.4 × 10⁻¹⁶ Ω m² along b, 70.0 at 11° from [101] and 101 at 28° from [10−1], with a harmonic mean of 67.6.", "The remaining notes are on the crystal's structure and ground state.", "Another structure of this formula, one built by analogy with a form of LaPS, in space group Pnma, lies 68 meV per atom below the crystal."]}, "run_times": {"this_property": ["r²SCAN+rVV10 single point with band energies, 11 runs (6 atoms, 288 k-points): from 7 s (bands at 320 k-points) to 93 s (bands at 2,391 k-points) on 16 vCPUs, summing to 4.5 min.", "BoltzTraP2, band interpolation and Boltzmann transport, 4 runs (6 atoms, 3 bands): from 3 s (136 irreducible k-points) to 29 s (2,544 irreducible k-points) on 4 vCPUs (AMD EPYC), summing to 40 s.", "BoltzTraP2, band interpolation and Boltzmann transport (6 atoms, 4 bands, 7,174 irreducible k-points): 1.9 min on 32 vCPUs (AMD EPYC).", "Together these used 2.2 vCPU-hours."]}}